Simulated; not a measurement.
{"material": "perovskite SrTiO₃, as a (110) film clamped to the lattice of SrRuO₃", "wanted": "its permittivity, soft modes and gap, as a capacitor's dielectric", "series": ["perovskite SrTiO₃, as a (hkl) film clamped to the lattice of SrRuO₃: the film's plane changes", "perovskite SrTiO₃, as a (110) film clamped to the lattice of an electrode: the electrode changes", "perovskite ATiO₃, as a (110) film clamped to the lattice of SrRuO₃: A changes"], "method": "Plane-wave PAW DFT in VASP 6.6.1 (a patched build, r10), at 0 K and without spin, in a neutral periodic cell, Sr₄Ti₄O₁₂. It has a cutoff of 600 eV, mostly the GW potentials, a correction for Pulay stress, and 16 k-points, moved a quarter of a step off Γ. The learned potential PET-MAD searched for distortions from 34 shaken starts, in 2 orientations, and PBEsol relaxed its lowest 3 minima and went on from the lowest. Each functional relaxed the atoms and the lattice itself, and went on downhill wherever a vibration at Γ was unstable, alone or with a strain, whose stiffness was taken from the learned potential. So only distortions with this cell's period were tried. The film is a bulk cell with no surfaces, which can stretch and shear out of its plane. Its strain is counted from the stress-free cell's lattice in the same functional, made cubic at its own volume, and is positive in tension. The electrode gives only its lattice, which is relaxed in that functional without spin. The misfit is between the two crystals' lattices, each averaged to its ideal phase's symmetry. Force constants are by central differences: along all 57 directions in PBEsol, and along the soft and polar ones (12 in r²SCAN+rVV10 and 15 in the LDA) in the others, with PBEsol's between the rest. Optical permittivities and Born charges are by perturbation theory, which VASP doesn't have for meta-GGAs. So each permittivity that is labelled r²SCAN+rVV10 has that functional's structure and forces, but PBEsol's optical part and Born charges on that structure. For fields of 1 MV/cm, the atoms are relaxed at fixed strain under the field's forces on their zero-field Born charges, with the symmetry that the field leaves. Gaps are on a finer mesh through Γ. A hybrid's is for the r²SCAN+rVV10 structure, as PBEsol's gap there plus the hybrid's change from it on a coarse mesh. The dielectric-dependent hybrid is PBE0 with its share of exact exchange set to 1 over PBEsol's mean optical permittivity there.", "definitions": "Permittivities are relative and at fixed strain, for one domain with classical ions at 0 K, and have no part from moving walls, hopping defects or carriers. a, b and c are the conventional axes of the ideal perovskite structure, as this cell deforms them. Where it shears them, values along a, b and c are along the three perpendicular directions that lie nearest to them. A mean is a third of the trace. A numerical range is for every force constant being 0.1 eV/Å² stiffer or softer, and a permittivity is given as over a value where a direction that carries a dipole is too flat to resolve. The permittivity between two fields is the change in electric displacement over the change in field, each applied to the relaxed cell. An axis's soft mode is the lowest transverse vibration that gives at least a tenth of the ions' permittivity along it, or else the one that gives most. Where several give about a tenth, a slight change in the forces can change which that is. Even with no strain, a film's plane can split equal vibrations, and so their share. A negative frequency is an imaginary one. A polar distortion is one that allows a polarisation which the ions on their ideal sites wouldn't, and may be only a dopant's off-centring. Shifts are from the nearest ideal sites, less the anions' mean shift. Their polarisation has no part from the electrons, and includes that of the atoms that move around a dopant or vacancy, which isn't ferroelectricity. Space groups hold within 0.012 Å, and coordinations are Hoppe's effective ones. A cell's framework is the bonds of the cations on Ti's sites, up to 1.3 times each one's mean length. The cell counts as its phase while it keeps most of the ideal framework's bonds, gains few others, and keeps roughly its shape, so it may be tilted, distorted, or rebuilt around a dopant.", "known_errors": ["Against measurements, where the first method is judged by marks that were set beforehand. In these checks alone, a cell with any polar distortion counts as having a 1/ε of 0, since none of the measured crystals is ferroelectric.", "1/ε of titanates and KTaO₃ at room temperature, in r²SCAN+rVV10, PBEsol and the LDA: 5 values are off by a mean 46%, 61% and 32%, or with signs −43%, −61% and −12% (mark 20%). That misses. Scored again afterwards, with each polar cell's own permittivity: 5 values are off by a mean 36%, 42% and 32%, or with signs −33%, −41% and −12%.", "1/ε of rutile, titanates and BaZrO₃ under 50 K, in r²SCAN+rVV10, PBEsol and the LDA: 6 values are off by a mean 32%, 49% and 31%, or with signs −27%, −49% and −2.7% (mark 20%). That misses.", "1/ε between undoped oxides or their axes, in r²SCAN+rVV10, PBEsol and the LDA: 20 changes are off by 23%, 24% and 26% of their mean size (mark 50%); the sign is right in 20, 20 and 20 of 20 (mark 80%). That passes. Scored again afterwards, with each polar cell's own permittivity: 20 changes are off by 24%, 26% and 26% of their mean size; the sign is right in 20, 19 and 20 of 20.", "Whether a crystal, alloy or strained film is ferroelectric when cold, in r²SCAN+rVV10, PBEsol and the LDA: it's right in 17, 15 and 17 of 19 (mark 80%). That passes.", "Anatase's soft mode under strain, with no measurement on strained rutile, in r²SCAN+rVV10, PBEsol and the LDA: 3 changes are off by 113%, 121% and 62% of their mean size (mark 50%); the sign is right in 3, 3 and 3 of 3 (mark 100%). That misses.", "SrTiO₃'s permittivity between ±1 MV/cm at room temperature, from a fit that is probably extrapolated, and which of two directions in rutile a field lowers more, in r²SCAN+rVV10, PBEsol and the LDA: 1 value is off by 39%, 54% and 17%, or with signs 39%, 54% and 17% (mark 30%); the sign is right in 1, 1 and 1 of 1 (mark 100%). That misses.", "Undoped oxides' soft modes at room temperature, in r²SCAN+rVV10, PBEsol and the LDA: 11 values are off by a mean 17%, 27% and 15%, or with signs −14%, −27% and −9% (mark 15%). That misses.", "Lattice constants from rutile to RuO₂, IrO₂ and SnO₂, in r²SCAN+rVV10, PBEsol and the LDA: 6 changes are off by 10%, 17% and 16% of their mean size (mark 20%); the sign is right in 6, 6 and 6 of 6 (mark 100%). That passes.", "Undoped oxides' lattice constants at room temperature, in r²SCAN+rVV10, PBEsol and the LDA: 12 values are off by a mean 0.2%, 0.3% and 1.2%, or with signs −0.2%, −0.3% and −1.2% (mark 0.5%). That passes.", "Undoped oxides' optical permittivity, which for the first method is PBEsol's on its structure, in r²SCAN+rVV10, PBEsol and the LDA: 7 values are off by a mean 15%, 16% and 15%, or with signs 15%, 16% and 15% (mark 10%). That misses.", "Undoped oxides' gaps, mostly optical ones, in HSE06, the dielectric-dependent hybrid, r²SCAN+rVV10, PBEsol and the LDA: 18 values are off by a mean 8%, 6%, 29%, 42% and 40%, or with signs −2.6%, 3.0%, −29%, −42% and −40% (mark 10%); 11 changes are off by 38%, 20%, 38%, 48% and 43% of their mean size (mark 50%); the sign is right in 10, 11, 10, 9 and 10 of 11 (mark 80%). That passes.", "Undoped SrTiO₃ is slightly ferroelectric here in r²SCAN+rVV10 and PBEsol, but not in the LDA, so a change that undoes this can raise its permittivity. The real crystal isn't polar even when cold, because of its ions' quantum motion, which is left out here.", "A ferroelectric cell's permittivity is that of one frozen domain. So a dopant or strain that makes it more polar can lower it here, and yet raise it at room temperature, by bringing the Curie point nearer. No such permittivity has a check against measurements.", "A finer k-mesh moved a soft mode's force constant by up to 0.1 eV/Å² in rutile, anatase and SrTiO₃, which is about 3% of a permittivity of 100, and 30% of one of 1,000. Equivalent axes can differ by as much. Four cases were repeated whole on finer meshes, which moved their gaps by under 1%.", "In the first 63 repeats in Quantum ESPRESSO, with other potentials, PBEsol's 1/ε differed by a median 3%. Soft crystals differed more: KTaO₃'s permittivity was about 330 here and 2,500 there, and BaO's 109 and 75.", "The learned potential slightly favours polar forms. Of the first 135 cells that were searched again from another seed, two ended lower, by 1 and 4 meV per formula unit. "], "doubts": ["Some of these results are doubtful; see the notes after them."], "static_permittivity_normal_to_the_film": {"r²SCAN+rVV10": 401, "PBEsol": 199, "LDA": 1450}, "static_permittivity_along_a_b_c": {"r²SCAN+rVV10": [485, 485, 233], "PBEsol": [240, 240, 208], "LDA": [1150, 1150, 650]}, "mean_static_permittivity": {"r²SCAN+rVV10": 401, "PBEsol": 229, "LDA": 980}, "principal_static_permittivities": {"r²SCAN+rVV10": [176, 458, 570], "PBEsol": [132, 275, 280], "LDA": [420, 850, 1680]}, "optical_permittivity_along_a_b_c": {"PBEsol on the r²SCAN+rVV10 structure": [6.22, 6.22, 6.11], "PBEsol": [6.12, 6.12, 6.07], "LDA": [6.31, 6.31, 6.34]}, "normal to the film": {"static_permittivity's_numerical_range": {"r²SCAN+rVV10": [315, "no upper bound"], "PBEsol": [168, "no upper bound"], "LDA": [900, 3970]}, "permittivity_between_fields_of_±1_MV_per_cm": {"r²SCAN+rVV10": 278, "PBEsol": 304, "LDA": 245}, "polarisation_gained_in_each_field_uC_per_cm2": {"r²SCAN+rVV10": [35.76, 13.23], "PBEsol": [43.67, 9.99], "LDA": [25.86, 17.42]}, "energy_stored_in_each_field_J_per_cm3": {"r²SCAN+rVV10": [5.66, 5.16], "PBEsol": [4.2, 4.26], "LDA": [6.09, 5.8]}}, "soft_mode_along_a_b_c_per_cm": {"r²SCAN+rVV10": [34, 34, 25], "PBEsol": [35, 35, 30], "LDA": [35, 35, 35]}, "its_share_of_the_ions'_permittivity": {"r²SCAN+rVV10": [0.12, 0.12, 0.26], "PBEsol": [0.15, 0.15, 0.32], "LDA": [0.12, 0.12, 0.25]}, "the_cell's_lowest_and_highest_optical_vibration_per_cm": {"PBEsol": [30, 820]}, "gap_eV": {"r²SCAN+rVV10": 2.39, "PBEsol": 2.12, "LDA": 1.98, "HSE06": 3.51, "dielectric-dependent hybrid": 3.45}, "dielectric-dependent_hybrid's_share_of_exact_exchange": 0.162, "space_group": {"r²SCAN+rVV10": "Cc, with a polar distortion", "PBEsol": "Cc, with a polar distortion", "LDA": "Cc, with a polar distortion"}, "a_b_c_A": {"r²SCAN+rVV10": [3.899, 3.899, 3.91], "PBEsol": [3.893, 3.893, 3.9], "LDA": [3.853, 3.853, 3.864]}, "angles_deg": {"r²SCAN+rVV10": [90.0, 90.0, 90.3], "PBEsol": [89.9, 89.9, 90.2], "LDA": [89.9, 89.9, 90.3]}, "volume_per_formula_unit_A3": {"r²SCAN+rVV10": 59.44, "PBEsol": 59.11, "LDA": 57.37}, "mean_polar_shift_of_Ti_along_a_b_c_A": {"r²SCAN+rVV10": [-0.033, -0.033, 0.057], "PBEsol": [-0.05, -0.05, 0.061], "LDA": [-0.012, -0.012, 0.007]}, "polarisation_of_the_ions'_shifts_by_formal_charges_uC_per_cm2": {"r²SCAN+rVV10": 11.0, "PBEsol": 14.3, "LDA": 2.9}, "mean_angle_at_the_anions_that_join_octahedra_deg": {"r²SCAN+rVV10": 172.7, "PBEsol": 170.2, "LDA": 170.7}, "as_a_film": {"normal_along_a_b_c": [0.71, 0.71, 0.0], "electrode's_a_A": {"r²SCAN+rVV10": [3.91], "PBEsol": [3.9], "LDA": [3.864]}, "strain_of_a_that_sets_the_plane_percent": {"r²SCAN+rVV10": [0.32], "PBEsol": [0.19], "LDA": [0.28]}, "mean_stress_in_the_plane_GPa": {"r²SCAN+rVV10": 1.0, "PBEsol": 0.5, "LDA": 0.6}, "energy_over_the_stress-free_cell_meV_per_formula_unit": {"r²SCAN+rVV10": 1.0, "PBEsol": 0.0, "LDA": 1.3}}, "what_explains_them_in_r²SCAN+rVV10": {"by_element": {"Sr": {"mean_bond_A": 2.745, "shortest_bond_A": 2.643, "coordination": 11.6, "largest_shift_A": 0.06, "mean_PBEsol_born_charge_along_a_b_c_e": [2.54, 2.54, 2.55]}, "Ti": {"mean_bond_A": 1.95, "shortest_bond_A": 1.901, "coordination": 5.9, "largest_shift_A": 0.07, "mean_PBEsol_born_charge_along_a_b_c_e": [7.12, 7.12, 6.95]}, "O": {"largest_shift_A": 0.11, "mean_PBEsol_born_charge_along_a_b_c_e": [-3.22, -3.22, -3.17]}}, "framework's_bonds": {"ideal": 24, "lost": 0, "new": 0}, "valence_edge": {"over_the_mean_potential_at_the_oxygen_cores_eV": 122.19, "elements'_shares": {"O": 0.98}}, "conduction_edge": {"over_the_mean_potential_at_the_oxygen_cores_eV": 124.58, "elements'_shares": {"Ti": 0.93}}}, "changes": {"from": "perovskite SrTiO₃, as a (110) film at 0% biaxial strain", "1000 over the static permittivity normal to the film": {"r²SCAN+rVV10": 0.4, "PBEsol": 0.6, "LDA": -0.4, "methods_agree_on_the_sign": "no", "note": "In r²SCAN+rVV10 this change is only an estimate, since a direction in the cell that it's compared with is too flat to resolve. With a force constant of 0.02 eV/Å² there, 1000 over that cell's permittivity is 2.1, but it could be from 0 to 2.9."}, "1000 over the mean static permittivity": {"r²SCAN+rVV10": 0.9, "PBEsol": 1.1, "LDA": 0.8, "methods_agree_on_the_sign": "yes", "note": "In r²SCAN+rVV10 this change is only an estimate, since a direction in the cell that it's compared with is too flat to resolve. With a force constant of 0.02 eV/Å² there, 1000 over that cell's permittivity is 1.6, but it could be from 0 to 2.5."}, "the permittivity between fields of ±1 MV/cm normal to the film": {"r²SCAN+rVV10": -2.0, "PBEsol": -6.0, "LDA": 8.0, "methods_agree_on_the_sign": "too close to tell"}, "the gap, in eV": {"r²SCAN+rVV10": 0.0, "PBEsol": 0.01, "LDA": 0.01, "HSE06": 0.0, "dielectric-dependent hybrid": 0.02, "methods_agree_on_the_sign": "too close to tell"}}, "r²SCAN+rVV10_structure": {"cell_A": [[3.889, 3.889, 0.004], [3.91, -3.91, 0.0], [0.0, 0.0, -7.819]], "fractional_positions": {"Sr": "0.9964 0.0000 0.4970; 0.9964 0.0000 0.9970; 0.4964 0.5000 0.4970; 0.4964 0.5000 0.9970", "Ti": "0.9946 0.5002 0.7453; 0.9946 0.4998 0.2453; 0.4946 0.9998 0.7453; 0.4946 0.0002 0.2453", "O": "0.0027 0.5204 0.5027; 0.0027 0.4796 0.0027; 0.2625 0.2593 0.7423; 0.5027 0.9796 0.5027; 0.2438 0.2408 0.2627; 0.5027 0.0204 0.0027; 0.2438 0.7592 0.7627; 0.2625 0.7407 0.2423; 0.7625 0.2407 0.7423; 0.7438 0.7408 0.7627; 0.7438 0.2592 0.2627; 0.7625 0.7593 0.2423"}}, "notes_on_the_results": {"doubts": ["In r²SCAN+rVV10, PBEsol and the LDA a vibration that carries a dipole is so soft that the static permittivity normal to the film is uncertain by more than 20%.", "The functionals differ more than twofold on the static permittivity normal to the film.", "The functionals differ more than twofold on the polarisation of its ions' shifts, so their static permittivities are for different states.", "In r²SCAN+rVV10, PBEsol and the LDA a field of 1 MV/cm seems to switch the cell to another polarisation or form, which may even lie slightly lower, so the permittivity between the fields includes that jump, and may not be reversible.", "In r²SCAN+rVV10, PBEsol and the LDA the cell is polar, so its permittivity may be a frozen ferroelectric's, and far from that at room temperature.", "In r²SCAN+rVV10 a vibration is so flat that the space group, and the directions of any tilts or polarisation, aren't settled."]}, "run_times": ["a search with the learned potential PET-MAD, 3 runs (20 atoms): 105 to 157 s each on 16 vCPUs (AMD EPYC).", "PBEsol relaxation in VASP, 7 runs (20 atoms): 123 to 1,332 s each on 16 vCPUs (AMD EPYC, Intel Xeon).", "PBEsol forces on displaced atoms in VASP, 4 runs (20 atoms): 931 to 1,313 s each on 16 vCPUs (AMD EPYC).", "r²SCAN+rVV10 relaxation in VASP, 4 runs (20 atoms): 293 to 2,132 s each on 16 vCPUs (AMD EPYC, Intel Xeon).", "PBEsol permittivity and Born charges by perturbation theory in VASP, 3 runs (20 atoms): 632 to 1,308 s each on 16 vCPUs (AMD EPYC, Intel Xeon).", "r²SCAN+rVV10 forces on displaced atoms in VASP, 6 runs (20 atoms): 593 to 1,332 s each on 16 vCPUs (AMD EPYC, Intel Xeon).", "r²SCAN+rVV10 relaxation under constant forces in VASP, 5 runs (20 atoms): 422 to 1,352 s each on 16 vCPUs (AMD EPYC).", "r²SCAN+rVV10 levels on a fine mesh in VASP (20 atoms): 357 s on 16 vCPUs (AMD EPYC).", "PBEsol relaxation under constant forces in VASP, 2 runs (20 atoms): 353 to 485 s each on 16 vCPUs (AMD EPYC).", "PBEsol levels on a fine mesh in VASP, 3 runs (20 atoms): 151 to 210 s each on 16 vCPUs (AMD EPYC).", "LDA relaxation in VASP, 3 runs (20 atoms): 571 to 1,963 s each on 16 vCPUs (AMD EPYC).", "LDA forces on displaced atoms in VASP, 4 runs (20 atoms): 135 to 553 s each on 16 vCPUs (AMD EPYC).", "LDA permittivity and Born charges by perturbation theory in VASP (20 atoms): 783 s on 16 vCPUs (AMD EPYC).", "LDA relaxation under constant forces in VASP, 2 runs (20 atoms): 288 to 330 s each on 16 vCPUs (AMD EPYC).", "LDA levels on a fine mesh in VASP (20 atoms): 129 s on 16 vCPUs (Intel Xeon).", "HSE06 single point in VASP, 2 runs (20 atoms): 371 to 409 s each on 32 vCPUs (AMD EPYC).", "dielectric-dependent hybrid single point in VASP (20 atoms): 328 s on 32 vCPUs (AMD EPYC)."]}